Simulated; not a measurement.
{"series": "Guests in HfB₂, on the Hf site", "what_changes": "the guest", "about": "These values are gathered from the members' own records, and the series may have further members that aren't given here. A pair of members is compared in the methods that have both. The methods disagree on it if two put it in opposite orders, each by more than any stated margin, and it's otherwise too close to tell if one is within that margin. Signs are counted likewise. A percentage is null where the mean size is within the margin. Agreement between methods doesn't show that they're right.", "quantities": [{"quantity": "the solution energy from the guest's element, with the replaced atom going to its own pure element, in eV", "methods_and_checks": ["Calculated in the DFT code at 0 K, at r²SCAN's structures, which began from a learned potential's search. The other methods are single points. These solution energies haven't been checked against measurements."], "members": [{"member": "Li", "note": "Its own record lists a doubt.", "r²SCAN": 2.56, "PBEsol": 2.89, "RPBE": 2.44, "optB86b-vdW": 2.64}, {"member": "Be", "note": "Its own record lists a doubt.", "r²SCAN": 4.36, "PBEsol": 4.43, "RPBE": 4.03, "optB86b-vdW": 4.27}, {"member": "Na", "note": "Its own record lists a doubt.", "r²SCAN": 3.86, "PBEsol": 4.31, "RPBE": 3.96, "optB86b-vdW": 3.96}, {"member": "Mg", "note": "Its own record lists a doubt.", "r²SCAN": 2.56, "PBEsol": 2.8, "RPBE": 2.5, "optB86b-vdW": 2.6}, {"member": "Al", "note": "Its own record lists a doubt.", "r²SCAN": 3.62, "PBEsol": 3.58, "RPBE": 3.39, "optB86b-vdW": 3.54}, {"member": "Si", "note": "Its own record lists a doubt.", "r²SCAN": 6.59, "PBEsol": 6.1, "RPBE": 5.91, "optB86b-vdW": 6.15}, {"member": "K", "note": "Its own record lists a doubt.", "r²SCAN": 7.26, "PBEsol": 7.29, "RPBE": 7.25, "optB86b-vdW": 6.9}, {"member": "Ca", "note": "Its own record lists a doubt.", "r²SCAN": 2.5, "PBEsol": 2.56, "RPBE": 2.54, "optB86b-vdW": 2.29}, {"member": "Sc", "note": "Its own record lists a doubt.", "r²SCAN": -0.11, "PBEsol": -0.01, "RPBE": -0.05, "optB86b-vdW": -0.13}, {"member": "Ti", "note": "Its own record lists a doubt.", "r²SCAN": 0.11, "PBEsol": 0.13, "RPBE": 0.08, "optB86b-vdW": 0.1}, {"member": "V", "note": "Its own record lists a doubt.", "r²SCAN": 1.69, "PBEsol": 1.72, "RPBE": 1.56, "optB86b-vdW": 1.68}, {"member": "Cr", "note": "Its own record lists a doubt.", "r²SCAN": 3.23, "PBEsol": 3.42, "RPBE": 3.04, "optB86b-vdW": 3.3}, {"member": "Mn", "note": "Its own record lists a doubt.", "r²SCAN": 2.91, "PBEsol": 3.53, "RPBE": 2.97, "optB86b-vdW": 3.33}, {"member": "Fe", "note": "Its own record lists a doubt.", "r²SCAN": 3.84, "PBEsol": 4.07, "RPBE": 3.61, "optB86b-vdW": 3.9}, {"member": "Co", "note": "Its own record lists a doubt.", "r²SCAN": 4.46, "PBEsol": 4.73, "RPBE": 4.24, "optB86b-vdW": 4.54}, {"member": "Ni", "note": "Its own record lists a doubt.", "r²SCAN": 4.4, "PBEsol": 4.5, "RPBE": 4.05, "optB86b-vdW": 4.36}, {"member": "Cu", "note": "Its own record lists a doubt.", "r²SCAN": 4.82, "PBEsol": 4.96, "RPBE": 4.52, "optB86b-vdW": 4.78}, {"member": "Zn", "note": "Its own record lists a doubt.", "r²SCAN": 4.63, "PBEsol": 4.73, "RPBE": 4.38, "optB86b-vdW": 4.59}, {"member": "Ga", "note": "Its own record lists a doubt.", "r²SCAN": 5.48, "PBEsol": 5.35, "RPBE": 5.12, "optB86b-vdW": 5.31}, {"member": "Ge", "note": "Its own record lists a doubt.", "r²SCAN": 6.85, "PBEsol": 6.36, "RPBE": 6.06, "optB86b-vdW": 6.25}, {"member": "Y", "note": "Its own record lists a doubt.", "r²SCAN": 1.29, "PBEsol": 1.26, "RPBE": 1.18, "optB86b-vdW": 1.12}, {"member": "Zr", "note": "Its own record lists a doubt.", "r²SCAN": 0.03, "PBEsol": 0.0, "RPBE": -0.06, "optB86b-vdW": -0.03}, {"member": "Nb", "note": "Its own record lists a doubt.", "r²SCAN": 0.89, "PBEsol": 0.83, "RPBE": 0.76, "optB86b-vdW": 0.85}, {"member": "Mo", "note": "Its own record lists a doubt.", "r²SCAN": 2.56, "PBEsol": 2.4, "RPBE": 2.3, "optB86b-vdW": 2.4}, {"member": "Ru", "note": "Its own record lists a doubt.", "r²SCAN": 4.65, "PBEsol": 4.56, "RPBE": 4.26, "optB86b-vdW": 4.47}, {"member": "Rh", "note": "Its own record lists a doubt.", "r²SCAN": 4.87, "PBEsol": 4.87, "RPBE": 4.47, "optB86b-vdW": 4.74}, {"member": "Pd", "note": "Its own record lists a doubt.", "r²SCAN": 5.12, "PBEsol": 5.1, "RPBE": 4.73, "optB86b-vdW": 4.99}, {"member": "Ag", "note": "Its own record lists a doubt.", "r²SCAN": 6.08, "PBEsol": 6.02, "RPBE": 5.71, "optB86b-vdW": 5.88}, {"member": "Cd", "note": "Its own record lists a doubt.", "r²SCAN": 5.85, "PBEsol": 5.88, "RPBE": 5.65, "optB86b-vdW": 5.75}, {"member": "Sn", "note": "Its own record lists a doubt.", "r²SCAN": 7.28, "PBEsol": 7.06, "RPBE": 6.87, "optB86b-vdW": 7.06}, {"member": "Sb", "note": "Its own record lists a doubt.", "r²SCAN": 8.43, "PBEsol": 7.88, "RPBE": 7.63, "optB86b-vdW": 7.87}, {"member": "La", "note": "Its own record lists a doubt.", "r²SCAN": 4.8, "PBEsol": 4.62, "RPBE": 4.28, "optB86b-vdW": 4.41}, {"member": "Ta", "note": "Its own record lists a doubt.", "r²SCAN": 1.02, "PBEsol": 0.93, "RPBE": 0.89, "optB86b-vdW": 0.97}, {"member": "W", "note": "Its own record lists a doubt.", "r²SCAN": 2.98, "PBEsol": 2.73, "RPBE": 2.69, "optB86b-vdW": 2.77}, {"member": "Re", "note": "Its own record lists a doubt.", "r²SCAN": 4.21, "PBEsol": 4.02, "RPBE": 3.89, "optB86b-vdW": 4.02}, {"member": "Os", "note": "Its own record lists a doubt.", "r²SCAN": 5.5, "PBEsol": 5.32, "RPBE": 5.08, "optB86b-vdW": 5.25}, {"member": "Ir", "note": "Its own record lists a doubt.", "r²SCAN": 5.61, "PBEsol": 5.63, "RPBE": 5.19, "optB86b-vdW": 5.51}, {"member": "Pt", "note": "Its own record lists a doubt.", "r²SCAN": 5.77, "PBEsol": 5.76, "RPBE": 5.33, "optB86b-vdW": 5.65}, {"member": "Bi", "note": "Its own record lists a doubt.", "r²SCAN": 9.25, "PBEsol": 8.73, "RPBE": 8.48, "optB86b-vdW": 8.66}], "agreement": {"margin": 0.05, "PBEsol against r²SCAN": {"on_each_member's_sign": {"agree": 37, "disagree": 0, "too_close_to_tell": 2}, "on_each_pair's_order": {"agree": 718, "disagree": 9, "too_close_to_tell": 14}, "mean_difference": -0.0195, "mean_absolute_difference_as_percent_of_the_mean_size": 4.2, "mean_absolute_difference_in_changes_between_members_as_percent_of_their_mean_size": 10.4}, "RPBE against r²SCAN": {"on_each_member's_sign": {"agree": 37, "disagree": 0, "too_close_to_tell": 2}, "on_each_pair's_order": {"agree": 721, "disagree": 5, "too_close_to_tell": 15}, "mean_difference": -0.279, "mean_absolute_difference_as_percent_of_the_mean_size": 7.0, "mean_absolute_difference_in_changes_between_members_as_percent_of_their_mean_size": 9.9}, "optB86b-vdW against r²SCAN": {"on_each_member's_sign": {"agree": 38, "disagree": 0, "too_close_to_tell": 1}, "on_each_pair's_order": {"agree": 723, "disagree": 5, "too_close_to_tell": 13}, "mean_difference": -0.131, "mean_absolute_difference_as_percent_of_the_mean_size": 4.2, "mean_absolute_difference_in_changes_between_members_as_percent_of_their_mean_size": 8.3}}}, {"quantity": "the migration barrier of the guest and a vacancy as a pair, along the easiest direction, in eV", "methods_and_checks": ["Calculated in the DFT code at 0 K, at r²SCAN's structures, which began from a learned potential's search. The other methods are single points. In compounds, activation energies were on average 51% off the measured ones, and 9 of 10 were too high. That misses our mark for the values."], "members": [{"member": "Li", "note": "Its own record lists a doubt.", "r²SCAN": 4.92, "PBEsol": 5.03, "RPBE": 4.72, "optB86b-vdW": 4.86}, {"member": "Be", "note": "Its own record lists a doubt.", "r²SCAN": 4.93, "PBEsol": 4.89, "RPBE": 4.66, "optB86b-vdW": 4.81}, {"member": "Na", "note": "Its own record lists a doubt.", "r²SCAN": 5.46, "PBEsol": 5.55, "RPBE": 5.27, "optB86b-vdW": 5.39}, {"member": "Mg", "note": "Its own record lists a doubt.", "r²SCAN": 5.78, "PBEsol": 5.87, "RPBE": 5.53, "optB86b-vdW": 5.68}, {"member": "Al", "note": "A host atom's hop limits the path, and atoms can take wrong sites well under its top. Cycles with two host atoms on wrong sites weren't tried, so the barrier is an upper bound. Its own record lists a doubt.", "r²SCAN": 5.38, "PBEsol": 5.57, "RPBE": 5.13, "optB86b-vdW": 5.32}, {"member": "Si", "note": "Its own record lists a doubt.", "r²SCAN": 4.86, "PBEsol": 4.88, "RPBE": 4.49, "optB86b-vdW": 4.72}, {"member": "K", "note": "Its own record lists a doubt.", "r²SCAN": 5.4, "PBEsol": 5.44, "RPBE": 5.26, "optB86b-vdW": 5.34}, {"member": "Ca", "note": "Its own record lists a doubt.", "r²SCAN": 6.26, "PBEsol": 6.31, "RPBE": 6.03, "optB86b-vdW": 6.15}, {"member": "Sc", "note": "Its own record lists a doubt.", "r²SCAN": 6.48, "PBEsol": 6.54, "RPBE": 6.2, "optB86b-vdW": 6.35}, {"member": "Ti", "note": "Its own record lists a doubt.", "r²SCAN": 6.3, "PBEsol": 6.42, "RPBE": 6.02, "optB86b-vdW": 6.19}, {"member": "V", "note": "Its own record lists a doubt.", "r²SCAN": 5.99, "PBEsol": 6.19, "RPBE": 5.78, "optB86b-vdW": 5.95}, {"member": "Cr", "note": "Its own record lists a doubt.", "r²SCAN": 5.61, "PBEsol": 5.76, "RPBE": 5.38, "optB86b-vdW": 5.53}, {"member": "Mn", "note": "Its own record lists a doubt.", "r²SCAN": 5.34, "PBEsol": 5.4, "RPBE": 5.05, "optB86b-vdW": 5.19}, {"member": "Fe", "note": "A host atom's hop limits the path, and atoms can take wrong sites well under its top. Cycles with two host atoms on wrong sites weren't tried, so the barrier is an upper bound. Its own record lists a doubt.", "r²SCAN": 5.07, "PBEsol": 5.11, "RPBE": 4.78, "optB86b-vdW": 4.91}, {"member": "Co", "note": "A host atom's hop limits the path, and atoms can take wrong sites well under its top. Cycles with two host atoms on wrong sites weren't tried, so the barrier is an upper bound. Its own record lists a doubt.", "r²SCAN": 4.72, "PBEsol": 4.74, "RPBE": 4.44, "optB86b-vdW": 4.55}, {"member": "Ni", "note": "Its own record lists a doubt.", "r²SCAN": 4.3, "PBEsol": 4.44, "RPBE": 4.12, "optB86b-vdW": 4.21}, {"member": "Cu", "note": "A host atom's hop limits the path, and atoms can take wrong sites well under its top. Cycles with two host atoms on wrong sites weren't tried, so the barrier is an upper bound. Its own record lists a doubt.", "r²SCAN": 4.51, "PBEsol": 4.61, "RPBE": 4.34, "optB86b-vdW": 4.45}, {"member": "Zn", "note": "A host atom's hop limits the path, and atoms can take wrong sites well under its top. Cycles with two host atoms on wrong sites weren't tried, so the barrier is an upper bound. Its own record lists a doubt.", "r²SCAN": 4.92, "PBEsol": 4.99, "RPBE": 4.71, "optB86b-vdW": 4.83}, {"member": "Ga", "note": "Its own record lists a doubt.", "r²SCAN": 5.24, "PBEsol": 5.24, "RPBE": 4.94, "optB86b-vdW": 5.09}, {"member": "Ge", "note": "Its own record lists a doubt.", "r²SCAN": 4.89, "PBEsol": 4.93, "RPBE": 4.52, "optB86b-vdW": 4.71}, {"member": "Y", "note": "Its own record lists a doubt.", "r²SCAN": 6.53, "PBEsol": 6.61, "RPBE": 6.26, "optB86b-vdW": 6.41}, {"member": "Zr", "note": "Its own record lists a doubt.", "r²SCAN": 6.65, "PBEsol": 6.73, "RPBE": 6.35, "optB86b-vdW": 6.52}, {"member": "Nb", "note": "Its own record lists a doubt.", "r²SCAN": 7.05, "PBEsol": 7.24, "RPBE": 6.79, "optB86b-vdW": 6.96}, {"member": "Mo", "note": "Its own record lists a doubt.", "r²SCAN": 6.61, "PBEsol": 6.92, "RPBE": 6.39, "optB86b-vdW": 6.62}, {"member": "Ru", "note": "Its own record lists a doubt.", "r²SCAN": 5.43, "PBEsol": 5.69, "RPBE": 5.22, "optB86b-vdW": 5.44}, {"member": "Rh", "note": "Its own record lists a doubt.", "r²SCAN": 4.88, "PBEsol": 5.17, "RPBE": 4.72, "optB86b-vdW": 4.92}, {"member": "Pd", "note": "Its own record lists a doubt.", "r²SCAN": 4.73, "PBEsol": 4.92, "RPBE": 4.57, "optB86b-vdW": 4.71}, {"member": "Ag", "note": "Its own record lists a doubt.", "r²SCAN": 5.07, "PBEsol": 5.19, "RPBE": 4.88, "optB86b-vdW": 5.01}, {"member": "Cd", "note": "Its own record lists a doubt.", "r²SCAN": 5.51, "PBEsol": 5.6, "RPBE": 5.29, "optB86b-vdW": 5.42}, {"member": "Sn", "note": "A host atom's hop limits the path, and atoms can take wrong sites well under its top. Cycles with two host atoms on wrong sites weren't tried, so the barrier is an upper bound. Its own record lists a doubt.", "r²SCAN": 5.63, "PBEsol": 5.8, "RPBE": 5.38, "optB86b-vdW": 5.55}, {"member": "Sb", "note": "A host atom's hop limits the path, and atoms can take wrong sites well under its top. Cycles with two host atoms on wrong sites weren't tried, so the barrier is an upper bound. Its own record lists a doubt.", "r²SCAN": 5.31, "PBEsol": 5.52, "RPBE": 5.17, "optB86b-vdW": 5.33}, {"member": "La", "note": "Its own record lists a doubt.", "r²SCAN": 6.29, "PBEsol": 6.39, "RPBE": 6.02, "optB86b-vdW": 6.17}, {"member": "Hf (the host's own)", "note": "Its own record lists a doubt.", "r²SCAN": 6.67, "PBEsol": 6.75, "RPBE": 6.37, "optB86b-vdW": 6.54}, {"member": "Ta", "note": "Its own record lists a doubt.", "r²SCAN": 7.34, "PBEsol": 7.48, "RPBE": 7.03, "optB86b-vdW": 7.2}, {"member": "W", "note": "Its own record lists a doubt.", "r²SCAN": 7.01, "PBEsol": 7.3, "RPBE": 6.77, "optB86b-vdW": 6.97}, {"member": "Re", "note": "Its own record lists a doubt.", "r²SCAN": 6.01, "PBEsol": 6.35, "RPBE": 5.78, "optB86b-vdW": 6.0}, {"member": "Os", "note": "A host atom's hop limits the path, and atoms can take wrong sites well under its top. Cycles with two host atoms on wrong sites weren't tried, so the barrier is an upper bound. Its own record lists a doubt.", "r²SCAN": 5.59, "PBEsol": 5.85, "RPBE": 5.36, "optB86b-vdW": 5.59}, {"member": "Ir", "note": "Its own record lists a doubt.", "r²SCAN": 4.99, "PBEsol": 5.3, "RPBE": 4.81, "optB86b-vdW": 5.04}, {"member": "Pt", "note": "A host atom's hop limits the path, and atoms can take wrong sites well under its top. Cycles with two host atoms on wrong sites weren't tried, so the barrier is an upper bound. Its own record lists a doubt.", "r²SCAN": 4.85, "PBEsol": 5.01, "RPBE": 4.65, "optB86b-vdW": 4.81}, {"member": "Bi", "note": "A host atom's hop limits the path, and atoms can take wrong sites well under its top. Cycles with two host atoms on wrong sites weren't tried, so the barrier is an upper bound. Its own record lists a doubt.", "r²SCAN": 5.83, "PBEsol": 5.99, "RPBE": 5.69, "optB86b-vdW": 5.81}], "agreement": {"margin": 0.05, "PBEsol against r²SCAN": {"on_each_member's_sign": {"agree": 40, "disagree": 0}, "on_each_pair's_order": {"agree": 720, "disagree": 8, "too_close_to_tell": 52}, "mean_difference": 0.135, "mean_absolute_difference_as_percent_of_the_mean_size": 2.4, "mean_absolute_difference_in_changes_between_members_as_percent_of_their_mean_size": 12.2}, "RPBE against r²SCAN": {"on_each_member's_sign": {"agree": 40, "disagree": 0}, "on_each_pair's_order": {"agree": 734, "disagree": 1, "too_close_to_tell": 45}, "mean_difference": -0.237, "mean_absolute_difference_as_percent_of_the_mean_size": 4.2, "mean_absolute_difference_in_changes_between_members_as_percent_of_their_mean_size": 7.5}, "optB86b-vdW against r²SCAN": {"on_each_member's_sign": {"agree": 40, "disagree": 0}, "on_each_pair's_order": {"agree": 729, "disagree": 2, "too_close_to_tell": 49}, "mean_difference": -0.0773, "mean_absolute_difference_as_percent_of_the_mean_size": 1.5, "mean_absolute_difference_in_changes_between_members_as_percent_of_their_mean_size": 7.8}}}, {"quantity": "the activation energy at a fixed concentration of vacancies, in eV", "methods_and_checks": ["Calculated in the DFT code at 0 K, at r²SCAN's structures, which began from a learned potential's search. The other methods are single points. In compounds, activation energies were on average 51% off the measured ones, and 9 of 10 were too high. That misses our mark for the values."], "members": [{"member": "Li", "note": "Its own record lists a doubt.", "r²SCAN": 5.51, "PBEsol": 5.59, "RPBE": 5.22, "optB86b-vdW": 5.38}, {"member": "Be", "note": "Its own record lists a doubt.", "r²SCAN": 4.69, "PBEsol": 4.82, "RPBE": 4.45, "optB86b-vdW": 4.6}, {"member": "Na", "note": "Its own record lists a doubt.", "r²SCAN": 6.04, "PBEsol": 6.11, "RPBE": 5.75, "optB86b-vdW": 5.9}, {"member": "Mg", "note": "Its own record lists a doubt.", "r²SCAN": 6.17, "PBEsol": 6.24, "RPBE": 5.86, "optB86b-vdW": 6.03}, {"member": "Al", "note": "A host atom's hop limits the path, and atoms can take wrong sites well under its top. Cycles with two host atoms on wrong sites weren't tried, so the barrier is an upper bound. Its own record lists a doubt.", "r²SCAN": 5.4, "PBEsol": 5.59, "RPBE": 5.14, "optB86b-vdW": 5.33}, {"member": "Si", "note": "Its own record lists a doubt.", "r²SCAN": 3.63, "PBEsol": 3.97, "RPBE": 3.58, "optB86b-vdW": 3.73}, {"member": "K", "note": "Its own record lists a doubt.", "r²SCAN": 5.98, "PBEsol": 6.0, "RPBE": 5.74, "optB86b-vdW": 5.85}, {"member": "Ca", "note": "Its own record lists a doubt.", "r²SCAN": 6.66, "PBEsol": 6.7, "RPBE": 6.36, "optB86b-vdW": 6.5}, {"member": "Sc", "note": "Its own record lists a doubt.", "r²SCAN": 6.69, "PBEsol": 6.75, "RPBE": 6.37, "optB86b-vdW": 6.54}, {"member": "Ti", "note": "Its own record lists a doubt.", "r²SCAN": 6.3, "PBEsol": 6.41, "RPBE": 6.02, "optB86b-vdW": 6.19}, {"member": "V", "note": "Its own record lists a doubt.", "r²SCAN": 5.74, "PBEsol": 5.87, "RPBE": 5.47, "optB86b-vdW": 5.63}, {"member": "Cr", "note": "Its own record lists a doubt.", "r²SCAN": 5.49, "PBEsol": 5.43, "RPBE": 5.15, "optB86b-vdW": 5.24}, {"member": "Mn", "note": "Its own record lists a doubt.", "r²SCAN": 5.58, "PBEsol": 5.44, "RPBE": 5.16, "optB86b-vdW": 5.26}, {"member": "Fe", "note": "A host atom's hop limits the path, and atoms can take wrong sites well under its top. Cycles with two host atoms on wrong sites weren't tried, so the barrier is an upper bound. Its own record lists a doubt.", "r²SCAN": 5.15, "PBEsol": 5.15, "RPBE": 4.83, "optB86b-vdW": 4.95}, {"member": "Co", "note": "A host atom's hop limits the path, and atoms can take wrong sites well under its top. Cycles with two host atoms on wrong sites weren't tried, so the barrier is an upper bound. Its own record lists a doubt.", "r²SCAN": 4.78, "PBEsol": 4.77, "RPBE": 4.47, "optB86b-vdW": 4.58}, {"member": "Ni", "note": "Its own record lists a doubt.", "r²SCAN": 4.65, "PBEsol": 4.72, "RPBE": 4.39, "optB86b-vdW": 4.47}, {"member": "Cu", "note": "A host atom's hop limits the path, and atoms can take wrong sites well under its top. Cycles with two host atoms on wrong sites weren't tried, so the barrier is an upper bound. Its own record lists a doubt.", "r²SCAN": 4.68, "PBEsol": 4.79, "RPBE": 4.46, "optB86b-vdW": 4.59}, {"member": "Zn", "note": "A host atom's hop limits the path, and atoms can take wrong sites well under its top. Cycles with two host atoms on wrong sites weren't tried, so the barrier is an upper bound. Its own record lists a doubt.", "r²SCAN": 5.1, "PBEsol": 5.23, "RPBE": 4.89, "optB86b-vdW": 5.02}, {"member": "Ga", "note": "Its own record lists a doubt.", "r²SCAN": 4.7, "PBEsol": 4.91, "RPBE": 4.54, "optB86b-vdW": 4.68}, {"member": "Ge", "note": "Its own record lists a doubt.", "r²SCAN": 4.06, "PBEsol": 4.4, "RPBE": 4.11, "optB86b-vdW": 4.23}, {"member": "Y", "note": "Its own record lists a doubt.", "r²SCAN": 6.71, "PBEsol": 6.8, "RPBE": 6.41, "optB86b-vdW": 6.58}, {"member": "Zr", "note": "Its own record lists a doubt.", "r²SCAN": 6.65, "PBEsol": 6.74, "RPBE": 6.36, "optB86b-vdW": 6.53}, {"member": "Nb", "note": "Its own record lists a doubt.", "r²SCAN": 6.74, "PBEsol": 6.92, "RPBE": 6.49, "optB86b-vdW": 6.66}, {"member": "Mo", "note": "Its own record lists a doubt.", "r²SCAN": 6.04, "PBEsol": 6.34, "RPBE": 5.84, "optB86b-vdW": 6.06}, {"member": "Ru", "note": "Its own record lists a doubt.", "r²SCAN": 4.81, "PBEsol": 5.03, "RPBE": 4.63, "optB86b-vdW": 4.81}, {"member": "Rh", "note": "Its own record lists a doubt.", "r²SCAN": 4.49, "PBEsol": 4.69, "RPBE": 4.31, "optB86b-vdW": 4.47}, {"member": "Pd", "note": "Its own record lists a doubt.", "r²SCAN": 4.63, "PBEsol": 4.78, "RPBE": 4.44, "optB86b-vdW": 4.56}, {"member": "Ag", "note": "Its own record lists a doubt.", "r²SCAN": 5.13, "PBEsol": 5.23, "RPBE": 4.91, "optB86b-vdW": 5.05}, {"member": "Cd", "note": "Its own record lists a doubt.", "r²SCAN": 5.64, "PBEsol": 5.71, "RPBE": 5.39, "optB86b-vdW": 5.52}, {"member": "Sn", "note": "A host atom's hop limits the path, and atoms can take wrong sites well under its top. Cycles with two host atoms on wrong sites weren't tried, so the barrier is an upper bound. Its own record lists a doubt.", "r²SCAN": 5.06, "PBEsol": 5.23, "RPBE": 4.85, "optB86b-vdW": 5.0}, {"member": "Sb", "note": "A host atom's hop limits the path, and atoms can take wrong sites well under its top. Cycles with two host atoms on wrong sites weren't tried, so the barrier is an upper bound. Its own record lists a doubt.", "r²SCAN": 4.63, "PBEsol": 4.93, "RPBE": 4.63, "optB86b-vdW": 4.74}, {"member": "La", "note": "Its own record lists a doubt.", "r²SCAN": 6.34, "PBEsol": 6.45, "RPBE": 6.08, "optB86b-vdW": 6.24}, {"member": "Ta", "note": "Its own record lists a doubt.", "r²SCAN": 6.99, "PBEsol": 7.12, "RPBE": 6.69, "optB86b-vdW": 6.85}, {"member": "W", "note": "Its own record lists a doubt.", "r²SCAN": 6.36, "PBEsol": 6.65, "RPBE": 6.13, "optB86b-vdW": 6.32}, {"member": "Re", "note": "Its own record lists a doubt.", "r²SCAN": 5.22, "PBEsol": 5.53, "RPBE": 5.01, "optB86b-vdW": 5.22}, {"member": "Os", "note": "A host atom's hop limits the path, and atoms can take wrong sites well under its top. Cycles with two host atoms on wrong sites weren't tried, so the barrier is an upper bound. Its own record lists a doubt.", "r²SCAN": 4.73, "PBEsol": 4.97, "RPBE": 4.54, "optB86b-vdW": 4.74}, {"member": "Ir", "note": "Its own record lists a doubt.", "r²SCAN": 4.47, "PBEsol": 4.62, "RPBE": 4.27, "optB86b-vdW": 4.38}, {"member": "Pt", "note": "A host atom's hop limits the path, and atoms can take wrong sites well under its top. Cycles with two host atoms on wrong sites weren't tried, so the barrier is an upper bound. Its own record lists a doubt.", "r²SCAN": 4.38, "PBEsol": 4.54, "RPBE": 4.19, "optB86b-vdW": 4.31}, {"member": "Bi", "note": "A host atom's hop limits the path, and atoms can take wrong sites well under its top. Cycles with two host atoms on wrong sites weren't tried, so the barrier is an upper bound. Its own record lists a doubt.", "r²SCAN": 5.32, "PBEsol": 5.51, "RPBE": 5.24, "optB86b-vdW": 5.34}], "agreement": {"margin": 0.05, "PBEsol against r²SCAN": {"on_each_member's_sign": {"agree": 39, "disagree": 0}, "on_each_pair's_order": {"agree": 684, "disagree": 12, "too_close_to_tell": 45}, "mean_difference": 0.137, "mean_absolute_difference_as_percent_of_the_mean_size": 2.7, "mean_absolute_difference_in_changes_between_members_as_percent_of_their_mean_size": 12.3}, "RPBE against r²SCAN": {"on_each_member's_sign": {"agree": 39, "disagree": 0}, "on_each_pair's_order": {"agree": 687, "disagree": 9, "too_close_to_tell": 45}, "mean_difference": -0.23, "mean_absolute_difference_as_percent_of_the_mean_size": 4.3, "mean_absolute_difference_in_changes_between_members_as_percent_of_their_mean_size": 9.7}, "optB86b-vdW against r²SCAN": {"on_each_member's_sign": {"agree": 39, "disagree": 0}, "on_each_pair's_order": {"agree": 683, "disagree": 9, "too_close_to_tell": 49}, "mean_difference": -0.0836, "mean_absolute_difference_as_percent_of_the_mean_size": 1.9, "mean_absolute_difference_in_changes_between_members_as_percent_of_their_mean_size": 10.5}}}, {"quantity": "the binding energy of the lowest pair of the guest and a vacancy, positive where they attract, in eV", "methods_and_checks": ["Calculated in the DFT code at 0 K, at r²SCAN's structures, which began from a learned potential's search. The other methods are single points. In compounds, activation energies were on average 51% off the measured ones, and 9 of 10 were too high. That misses our mark for the values."], "members": [{"member": "Li", "note": "Its own record lists a doubt.", "r²SCAN": -0.59, "PBEsol": -0.57, "RPBE": -0.5, "optB86b-vdW": -0.52}, {"member": "Be", "note": "Its own record lists a doubt.", "r²SCAN": 0.23, "PBEsol": 0.07, "RPBE": 0.21, "optB86b-vdW": 0.21}, {"member": "Na", "note": "Its own record lists a doubt.", "r²SCAN": -0.58, "PBEsol": -0.56, "RPBE": -0.48, "optB86b-vdW": -0.51}, {"member": "Mg", "note": "Its own record lists a doubt.", "r²SCAN": -0.39, "PBEsol": -0.37, "RPBE": -0.32, "optB86b-vdW": -0.34}, {"member": "Al", "note": "A host atom's hop limits the path, and atoms can take wrong sites well under its top. Cycles with two host atoms on wrong sites weren't tried, so the barrier is an upper bound. Its own record lists a doubt.", "r²SCAN": -0.02, "PBEsol": -0.02, "RPBE": -0.01, "optB86b-vdW": -0.01}, {"member": "Si", "note": "Its own record lists a doubt.", "r²SCAN": 1.23, "PBEsol": 0.91, "RPBE": 0.9, "optB86b-vdW": 0.99}, {"member": "K", "note": "Its own record lists a doubt.", "r²SCAN": -0.58, "PBEsol": -0.56, "RPBE": -0.48, "optB86b-vdW": -0.51}, {"member": "Ca", "note": "Its own record lists a doubt.", "r²SCAN": -0.4, "PBEsol": -0.39, "RPBE": -0.33, "optB86b-vdW": -0.36}, {"member": "Sc", "note": "Its own record lists a doubt.", "r²SCAN": -0.2, "PBEsol": -0.2, "RPBE": -0.17, "optB86b-vdW": -0.19}, {"member": "Ti", "note": "Its own record lists a doubt.", "r²SCAN": 0.0, "PBEsol": 0.0, "RPBE": 0.0, "optB86b-vdW": 0.01}, {"member": "V", "note": "Its own record lists a doubt.", "r²SCAN": 0.26, "PBEsol": 0.33, "RPBE": 0.31, "optB86b-vdW": 0.32}, {"member": "Cr", "note": "Its own record lists a doubt.", "r²SCAN": 0.12, "PBEsol": 0.33, "RPBE": 0.23, "optB86b-vdW": 0.3}, {"member": "Mn", "note": "Its own record lists a doubt.", "r²SCAN": -0.24, "PBEsol": -0.05, "RPBE": -0.11, "optB86b-vdW": -0.07}, {"member": "Fe", "note": "A host atom's hop limits the path, and atoms can take wrong sites well under its top. Cycles with two host atoms on wrong sites weren't tried, so the barrier is an upper bound. Its own record lists a doubt.", "r²SCAN": -0.08, "PBEsol": -0.04, "RPBE": -0.05, "optB86b-vdW": -0.04}, {"member": "Co", "note": "A host atom's hop limits the path, and atoms can take wrong sites well under its top. Cycles with two host atoms on wrong sites weren't tried, so the barrier is an upper bound. Its own record lists a doubt.", "r²SCAN": -0.06, "PBEsol": -0.03, "RPBE": -0.03, "optB86b-vdW": -0.03}, {"member": "Ni", "note": "Its own record lists a doubt.", "r²SCAN": -0.35, "PBEsol": -0.28, "RPBE": -0.27, "optB86b-vdW": -0.26}, {"member": "Cu", "note": "A host atom's hop limits the path, and atoms can take wrong sites well under its top. Cycles with two host atoms on wrong sites weren't tried, so the barrier is an upper bound. Its own record lists a doubt.", "r²SCAN": -0.18, "PBEsol": -0.18, "RPBE": -0.12, "optB86b-vdW": -0.14}, {"member": "Zn", "note": "A host atom's hop limits the path, and atoms can take wrong sites well under its top. Cycles with two host atoms on wrong sites weren't tried, so the barrier is an upper bound. Its own record lists a doubt.", "r²SCAN": -0.18, "PBEsol": -0.23, "RPBE": -0.18, "optB86b-vdW": -0.19}, {"member": "Ga", "note": "Its own record lists a doubt.", "r²SCAN": 0.54, "PBEsol": 0.32, "RPBE": 0.4, "optB86b-vdW": 0.41}, {"member": "Ge", "note": "Its own record lists a doubt.", "r²SCAN": 0.83, "PBEsol": 0.52, "RPBE": 0.4, "optB86b-vdW": 0.47}, {"member": "Y", "note": "Its own record lists a doubt.", "r²SCAN": -0.18, "PBEsol": -0.19, "RPBE": -0.15, "optB86b-vdW": -0.17}, {"member": "Zr", "note": "Its own record lists a doubt.", "r²SCAN": 0.0, "PBEsol": -0.01, "RPBE": -0.01, "optB86b-vdW": -0.01}, {"member": "Nb", "note": "Its own record lists a doubt.", "r²SCAN": 0.31, "PBEsol": 0.32, "RPBE": 0.3, "optB86b-vdW": 0.31}, {"member": "Mo", "note": "Its own record lists a doubt.", "r²SCAN": 0.57, "PBEsol": 0.58, "RPBE": 0.55, "optB86b-vdW": 0.57}, {"member": "Ru", "note": "Its own record lists a doubt.", "r²SCAN": 0.62, "PBEsol": 0.65, "RPBE": 0.6, "optB86b-vdW": 0.63}, {"member": "Rh", "note": "Its own record lists a doubt.", "r²SCAN": 0.39, "PBEsol": 0.48, "RPBE": 0.42, "optB86b-vdW": 0.46}, {"member": "Pd", "note": "Its own record lists a doubt.", "r²SCAN": 0.1, "PBEsol": 0.14, "RPBE": 0.13, "optB86b-vdW": 0.15}, {"member": "Ag", "note": "Its own record lists a doubt.", "r²SCAN": -0.06, "PBEsol": -0.04, "RPBE": -0.03, "optB86b-vdW": -0.04}, {"member": "Cd", "note": "Its own record lists a doubt.", "r²SCAN": -0.14, "PBEsol": -0.11, "RPBE": -0.09, "optB86b-vdW": -0.1}, {"member": "Sn", "note": "A host atom's hop limits the path, and atoms can take wrong sites well under its top. Cycles with two host atoms on wrong sites weren't tried, so the barrier is an upper bound. Its own record lists a doubt.", "r²SCAN": 0.58, "PBEsol": 0.57, "RPBE": 0.53, "optB86b-vdW": 0.55}, {"member": "Sb", "note": "A host atom's hop limits the path, and atoms can take wrong sites well under its top. Cycles with two host atoms on wrong sites weren't tried, so the barrier is an upper bound. Its own record lists a doubt.", "r²SCAN": 0.68, "PBEsol": 0.59, "RPBE": 0.55, "optB86b-vdW": 0.59}, {"member": "La", "note": "Its own record lists a doubt.", "r²SCAN": -0.05, "PBEsol": -0.06, "RPBE": -0.07, "optB86b-vdW": -0.06}, {"member": "Ta", "note": "Its own record lists a doubt.", "r²SCAN": 0.35, "PBEsol": 0.36, "RPBE": 0.34, "optB86b-vdW": 0.35}, {"member": "W", "note": "Its own record lists a doubt.", "r²SCAN": 0.65, "PBEsol": 0.65, "RPBE": 0.63, "optB86b-vdW": 0.64}, {"member": "Re", "note": "Its own record lists a doubt.", "r²SCAN": 0.79, "PBEsol": 0.82, "RPBE": 0.77, "optB86b-vdW": 0.79}, {"member": "Os", "note": "A host atom's hop limits the path, and atoms can take wrong sites well under its top. Cycles with two host atoms on wrong sites weren't tried, so the barrier is an upper bound. Its own record lists a doubt.", "r²SCAN": 0.85, "PBEsol": 0.88, "RPBE": 0.82, "optB86b-vdW": 0.85}, {"member": "Ir", "note": "Its own record lists a doubt.", "r²SCAN": 0.52, "PBEsol": 0.68, "RPBE": 0.55, "optB86b-vdW": 0.66}, {"member": "Pt", "note": "A host atom's hop limits the path, and atoms can take wrong sites well under its top. Cycles with two host atoms on wrong sites weren't tried, so the barrier is an upper bound. Its own record lists a doubt.", "r²SCAN": 0.47, "PBEsol": 0.46, "RPBE": 0.47, "optB86b-vdW": 0.5}, {"member": "Bi", "note": "A host atom's hop limits the path, and atoms can take wrong sites well under its top. Cycles with two host atoms on wrong sites weren't tried, so the barrier is an upper bound. Its own record lists a doubt.", "r²SCAN": 0.51, "PBEsol": 0.48, "RPBE": 0.45, "optB86b-vdW": 0.47}], "agreement": {"margin": 0.05, "PBEsol against r²SCAN": {"on_each_member's_sign": {"agree": 31, "disagree": 0, "too_close_to_tell": 8}, "on_each_pair's_order": {"agree": 641, "disagree": 16, "too_close_to_tell": 84}, "mean_difference": -0.00179, "mean_absolute_difference_as_percent_of_the_mean_size": 16.1, "mean_absolute_difference_in_changes_between_members_as_percent_of_their_mean_size": 19.4}, "RPBE against r²SCAN": {"on_each_member's_sign": {"agree": 32, "disagree": 0, "too_close_to_tell": 7}, "on_each_pair's_order": {"agree": 653, "disagree": 9, "too_close_to_tell": 79}, "mean_difference": -0.0041, "mean_absolute_difference_as_percent_of_the_mean_size": 16.7, "mean_absolute_difference_in_changes_between_members_as_percent_of_their_mean_size": 19.0}, "optB86b-vdW against r²SCAN": {"on_each_member's_sign": {"agree": 32, "disagree": 0, "too_close_to_tell": 7}, "on_each_pair's_order": {"agree": 649, "disagree": 13, "too_close_to_tell": 79}, "mean_difference": 0.00923, "mean_absolute_difference_as_percent_of_the_mean_size": 15.2, "mean_absolute_difference_in_changes_between_members_as_percent_of_their_mean_size": 17.4}}}]}